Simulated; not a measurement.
{"formula": "Sr2Ni(PO4)2", "space_group": "P2_1/c", "property": "a calculation that gave no result", "of": {"calculation": "magnetocrystalline anisotropy", "settings": {"functional": "r2SCAN", "self-consistent": false}}, "method": {"name": "magnetocrystalline anisotropy, for the crystal as relaxed in r²SCAN+U (U = 2.4 eV on Ni)", "program": "dft"}, "notes": ["The remaining notes are on the crystal's structure and ground state.", "In our tests on oxides of divalent Mn or Ni, the gap in r²SCAN with a U was mostly too narrow, by up to 1.8 eV.", "r²SCAN+U can choose the wrong magnetic order, or give one to a crystal that really has none."], "caution": "The crystal's structure or ground state is in some doubt; see the notes after the results.", "structure": {"cell": {"a": 11.69, "b": 9.978, "c": 9.029, "beta": 97.47}, "sites": [["Sr", "4e", 0.153, 0.1495, 0.6662], ["Sr", "4e", 0.189, 0.727, 0.3382], ["Sr", "4e", 0.494, 0.6155, 0.6957], ["Ni", "2a", 0, 0, 0], ["Ni", "4e", 0.3244, 0.1094, 0.3739], ["P", "4e", 0.043, 0.0678, 0.2889], ["P", "4e", 0.2873, 0.0739, 0.9911], ["P", "4e", 0.374, 0.6011, 0.0625], ["O", "4e", 0.0215, 0.1558, 0.1428], ["O", "4e", 0.0562, 0.5767, 0.7298], ["O", "4e", 0.0633, 0.5824, 0.1308], ["O", "4e", 0.1515, 0.1172, 0.3873], ["O", "4e", 0.1651, 0.0203, 0.9343], ["O", "4e", 0.2948, 0.7073, 0.1155], ["O", "4e", 0.296, 0.1296, 0.1494], ["O", "4e", 0.3152, 0.1882, 0.8846], ["O", "4e", 0.3441, 0.045, 0.6025], ["O", "4e", 0.3572, 0.6019, 0.8883], ["O", "4e", 0.3737, 0.5384, 0.4701], ["O", "4e", 0.4985, 0.6321, 0.1322]], "relaxed_in": "r²SCAN+U (U = 2.4 eV on Ni)", "starting_structure": "a measured one from the Crystallography Open Database"}, "ground_state": {"method": "r²SCAN+U", "program": "dft", "energy_above_hull_meV_per_atom": 0, "magnetic_order": "ferrimagnetic", "kind_of_order_is_decided_in_this_method": false}, "notes_on_the_results": {"notes": ["The anisotropy is not settled, since the spins' response to spin–orbit coupling comes out unstable. An unstable response may be the method's fault, or the calculated collinear order may be no minimum.", "The remaining notes are on the crystal's structure and ground state.", "The magnetic order is undecided, since the lowest states are too close to rank with confidence.", "The gap depends on the order: in r²SCAN+U and on the same k-points, another state, with opposed spins and no net moment, has a gap that is 0.06 eV wider."]}, "run_times": {"this_calculation": ["r²SCAN single point with force-theorem magnetic anisotropy, stopped by an error, 3 runs (78 atoms, 12 k-points, spin-polarised): 7.0 to 12 min each on 16 vCPUs (AMD EPYC), summing to 30 min."]}}